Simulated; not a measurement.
{"formula": "WSb3(PO4)6", "space_group": "R3", "property": "orbital make-up of the electronic states", "method": {"name": "r²SCAN+U (U = 3 eV on W), with Löwdin's projections of the states", "program": "our DFT code", "known_error": "In our tests on eleven compounds of Cr to Ni, VASP's U, which acts on other orbitals than our DFT code's, gave the d states 1 to 9 points more of the valence edge, in one made the lowest empty state another band's, and moved the d states' centre up by up to 0.4 eV and the anion's p down by up to 0.6 in the five where those were compared, while another choice of orbitals often changes a share by 10 to 60% of itself."}, "notes": ["Our DFT code projects the states on free atoms' orbitals, made orthogonal by Löwdin's method, and our own script averages over energy, so counts and shares are approximate.", "A shell's centre is the mean energy of the middle 80% of its filled states, over all its element's atoms, and its marks are the means around their 10% and 90% points. Its count includes its share of the bonds, so a formally empty shell has one too.", "Energies are from the valence-band top, and states are counted down to −12 eV, or −17 for Sb 5s. A shell may have gaps between its marks, so its centre is a mean and needn't be a level. Weight in a distant band can pull a mark far out, and the centre too.", "The U lowers the filled states of the shell that it acts on and raises the empty ones, so these figures depend on its size.", "The shares of the highest filled and the lowest empty state are means over any states that are degenerate with them. Those within 0.3 eV can differ, since a flatter band nearby can outweigh that state.", "The rest of the states lies in shells that aren't named, such as most elements' outer s, or in no orbital, as between the atoms. Most metals' empty p shells aren't projected on, so their neighbours' counts and shares take in part of that weight.", "These states are calculated without spin–orbit coupling, which would split Sb 5p and W 5d.", "The remaining notes are on the crystal's structure and ground state.", "r²SCAN+U can choose the wrong magnetic order, or give one to a crystal that really has none."], "caution": "Some of these results are doubtful; see the notes after them.", "structure": {"cell": {"a": 8.547, "c": 22.842}, "sites": [["W", "3a", 0, 0, 0.0037], ["Sb", "3a", 0, 0, 0.2113], ["Sb", "3a", 0, 0, 0.497], ["Sb", "3a", 0, 0, 0.7106], ["P", "9b", 0.013, 0.2836, 0.1068], ["P", "9b", 0.0391, 0.6699, 0.2692], ["O", "9b", 0.0506, 0.2092, 0.1634], ["O", "9b", 0.1017, 0.2537, 0.7672], ["O", "9b", 0.0675, 0.203, 0.0539], ["O", "9b", 0.0488, 0.8076, 0.5455], ["O", "9b", 0.1828, 0.7504, 0.3155], ["O", "9b", 0.1717, 0.7125, 0.9263], ["O", "9b", 0.1789, 0.7174, 0.6255], ["O", "9b", 0.1458, 0.4864, 0.1062]], "relaxed_in": "r²SCAN+U (U = 3 eV on W)", "starting_structure": "a calculated one from the Materials Project"}, "values": {"filled_shells": {"W 5d": {"electrons_per_atom": 3.0, "centre_eV": -7.45, "lower_mark_eV": -11.2, "upper_mark_eV": -4.2}, "Sb 5s": {"electrons_per_atom": 1.3, "centre_eV": -7.81, "lower_mark_eV": -12.9, "upper_mark_eV": -0.4}, "Sb 5p": {"electrons_per_atom": 1.2, "centre_eV": -7.67, "lower_mark_eV": -10.6, "upper_mark_eV": -4.1}, "P 3p": {"electrons_per_atom": 1.0, "centre_eV": -7.13, "lower_mark_eV": -9.8, "upper_mark_eV": -4.1}, "O 2p": {"electrons_per_atom": 4.9, "centre_eV": -4.96, "lower_mark_eV": -9.0, "upper_mark_eV": -2.7}}, "shares_within_0.3_eV_of_the_valence_band_top_percent": {"O 2p": 45, "Sb 5s": 36, "P 3p": 3, "W 5d": 3, "Sb 5p": 2, "the rest": 10}, "shares_within_0.3_eV_of_the_conduction_band_bottom_percent": {"O 2p": 38, "Sb 5s": 34, "W 5d": 10, "P 3p": 4, "Sb 5p": 1, "the rest": 11}, "shares_of_the_highest_filled_state_percent": {"O 2p": 46, "Sb 5s": 36, "W 5d": 4, "P 3p": 3, "Sb 5p": 2, "the rest": 9}, "shares_of_the_lowest_empty_state_percent": {"O 2p": 34, "Sb 5s": 30, "W 5d": 19, "P 3p": 6, "Sb 5p": 1, "the rest": 10}, "other_spins_edge_below_the_valence_band_top_eV": 0.77, "other_spins_edge_above_the_conduction_band_bottom_eV": 0.53, "top_and_bottom_have_opposite_spins": true}, "ground_state": {"method": "r²SCAN+U", "program": "our DFT code", "energy_above_hull_meV_per_atom": 45, "magnetic_order": "ferromagnetic", "kind_of_order_is_decided_in_this_method": false}, "notes_on_the_results": {"notes": ["What a shell has below the lowest energy that is counted, as in the 2s bands of N, O and F, is left out, so its count can be short. That limit may run through a band here, so the marks and centres of Sb 5p may depend on it.", "The remaining notes are on the crystal's structure and ground state.", "The crystal's relaxation moved far from the starting structure.", "Started from a learned potential's guess instead, DFT relaxes the crystal into another form, with space group P1 and 13.77 Å³ per atom, which is 23 meV per atom lower, and which the energy above the hull doesn't count.", "The magnetic order is undecided, since the lowest states are too close to rank with confidence. The spins lie 8.5 Å or more apart and hardly couple, so they would be paramagnetic at all but the lowest temperatures.", "The gap depends on the order: in r²SCAN+U and on the same k-points, another state, with opposed spins and no net moment, has a gap that is 0.07 eV wider.", "Where a spin is spread over several atoms, as here, the gap in r²SCAN+U was mostly from a tenth to nearly all of HSE06's in our tests."]}, "run_times": {"this_property": ["Our DFT code, r²SCAN+U single point with density of states (34 atoms, 4×4×4 k-mesh, 8×8×8 k-mesh for the density of states, spin-polarised): 3.0 min on 16 vCPUs (AMD EPYC)."]}}